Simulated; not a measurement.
{"formula": "TaNi2Cu", "space_group": "Pmmn", "property": "orbital make-up of the electronic states", "method": {"name": "r²SCAN, with Löwdin's projections of the states", "program": "our DFT code", "known_error": "In our tests on 61 crystals, our DFT code and VASP agreed within 0.05 eV on a centre and 1 point on a share nine times in ten, but another choice of orbitals often changes a share by 10 to 60% of itself, and typically moves a centre by 0.1 eV, or by 0.3 for an early metal's d and 0.7 for a metal's p."}, "notes": ["Our DFT code projects the states on free atoms' orbitals, made orthogonal by Löwdin's method, and our own script averages over energy, so counts and shares are approximate.", "A shell's centre is the mean energy of the middle 80% of its filled states, over all its element's atoms, and its marks are the means around their 10% and 90% points. Its count includes its share of the bonds, so a formally empty shell has one too.", "Energies are from the Fermi level, and states are counted down to −12 eV, or −17 for Ta 5d. A shell may have gaps between its marks, so its centre is a mean and needn't be a level. Weight in a distant band can pull a mark far out, and the centre too.", "Densities of states are of both spins, and are converged to about 5%, except beside narrow peaks and in dips. Those at the Fermi level are averaged over about 0.1 eV, so beside a steep edge they take in its tail.", "The rest of the states lies in shells that aren't named, such as most elements' outer s, or in no orbital, as between the atoms. Most metals' empty p shells aren't projected on, so their neighbours' counts and shares take in part of that weight.", "These states are calculated without spin–orbit coupling, which would split Ta 5d."], "values": {"filled_shells": {"Ta 5d": {"electrons_per_atom": 4.2, "centre_eV": -3.28, "lower_mark_eV": -5.6, "upper_mark_eV": -0.8}, "Ni 3d": {"electrons_per_atom": 8.8, "centre_eV": -2.39, "lower_mark_eV": -4.2, "upper_mark_eV": -1.2}, "Cu 3d": {"electrons_per_atom": 9.6, "centre_eV": -3.75, "lower_mark_eV": -4.9, "upper_mark_eV": -2.1}}, "states_at_the_fermi_level_per_eV_per_atom": 0.53, "mean_states_per_eV_per_atom_in_ranges_from_the_fermi_level": {"−1.5 to 0 eV": 0.84, "−0.3 to 0 eV": 0.45, "0 to 0.3 eV": 0.54, "0 to 1.5 eV": 0.53}, "shares_at_the_fermi_level_percent": {"Ni 3d": 38, "Ta 5d": 37, "Cu 3d": 6, "the rest": 20}, "states_at_the_fermi_level_per_eV_per_atom_of_its_element": {"Ta 5d": 0.78, "Ni 3d": 0.4, "Cu 3d": 0.12}}, "structure": {"origin_choice": 2, "cell": {"a": 4.293, "b": 5.196, "c": 4.416}, "sites": [["Ta", "2a", 0.25, 0.25, 0.1647], ["Ni", "4e", 0.25, 0.5017, 0.6709], ["Cu", "2b", 0.25, 0.75, 0.1899]], "relaxed_in": "r²SCAN", "starting_structure": "a calculated one from the Alexandria database"}, "ground_state": {"method": "r²SCAN", "program": "our DFT code", "energy_above_hull_meV_per_atom": 33, "magnetic_order": "none"}, "notes_on_the_results": {"notes": ["Within 1.5 eV of the Fermi level the density of states, per eV and atom and averaged over about 0.1 eV, is highest (2.33) at −1.40 eV. Within 1.5 eV of the Fermi level it is lowest (0.27) at +1.05 eV."]}, "run_times": {"this_property": ["Our DFT code, r²SCAN single point with density of states (8 atoms, 448 k-points, 2,925-point k-mesh for the density of states): 26 s on 16 vCPUs (AMD EPYC)."]}}